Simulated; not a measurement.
{"formula": "Ca5In2Sn", "space_group": "I4/mcm", "property": "Mössbauer parameters", "of": {"nucleus": "119Sn"}, "method": {"name": "r²SCAN", "program": "dft", "known_error": "In our tests its isomer shifts missed 27 measured ones by 0.12 mm/s on average, and its splittings were typically a quarter off, and too large for tin(II)."}, "notes": ["The parameters are for atoms at rest. Velocities are for the γ ray of 23.87 keV. The splitting has the sign of eQVzz, for the excited level's tabulated quadrupole moment Q of −132 mb (Stone, IAEA, INDC(NDS)-0833, 2021).", "The isomer shift is against CaSnO₃ or SnO₂, from the density at the nucleus by a straight line that is fitted to the measured shifts of 27 sites. How well it ranks similar crystals hasn't been tested.", "Spin–orbit coupling is left out, which can move the gradients at and beside In and Sn. In our tests it moved some heavy elements' by next to nothing, and Bi's in Bi₂Se₃ by over half."], "values": {"sites": {"Sn": {"isomer_shift_mm_per_s": 1.92, "quadrupole_splitting_mm_per_s": 0.14, "Vzz_1e21_V_per_m2": -1.66, "asymmetry": 0, "Vzz_axis": "along c (towards a neighbouring Ca)"}}}, "structure": {"cell": {"a": 8.369, "c": 14.826}, "sites": [["Ca", "4c", 0, 0, 0], ["Ca", "16l", 0.1763, 0.6763, 0.1431], ["In", "8h", 0.3802, 0.8802, 0], ["Sn", "4a", 0, 0, 0.25]], "relaxed_in": "r²SCAN", "starting_structure": "a calculated one from the Alexandria database"}, "ground_state": {"method": "r²SCAN", "program": "dft", "energy_above_hull_meV_per_atom": 55, "magnetic_order": "none"}, "notes_on_the_results": {"notes": ["By Löwdin's projections, Sn's valence shell holds 1.51 s and 3.60 p electrons, of which the p orbital along the axis of Vzz holds 1.20 electrons, and the two across it 1.20 each on average. These counts move charge from anions to cations, so they compare only between sites with like neighbours, and to about 0.03 electron. In our tests an imbalance of under 0.2 electron followed the gradient poorly. In a few test crystals an s electron was worth about +3.6 mm/s of shift, and a p electron −0.4."]}, "run_times": {"this_property": ["r²SCAN single point with electric field gradients, 2 runs (16 atoms): 8 s (200 k-points) and 20 s (432 k-points) on 16 vCPUs.", "r²SCAN single point (16 atoms, 200 k-points): 11 s on 16 vCPUs (AMD EPYC).", "Together these used 10 vCPU-minutes."]}}